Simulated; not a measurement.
{"formula": "KHo2CuSe4", "space_group": "Cmcm", "property": "relaxed structure and formation energy", "method": {"name": "r²SCAN+rVV10", "program": "our DFT code", "known_error": "On compounds with a large volume per atom in our tests, it missed measured formation enthalpies by 0.06 eV per atom and volumes by 1.7% on average. Its competing phases and elements may have used any of our builds. Put on one zero, their energies agreed within 0.13 meV per atom in nine of ten, but about one magnetic run in fifty ended in another state."}, "notes": ["A learned potential took the relaxation's first steps, and DFT finished it. No distortion of lower symmetry was looked for, except any that an order of spins or orbitals brings, so the crystal may be unstable against one.", "The hull is built from a list of measured and predicted phases of these elements, in the same method. Most of those were relaxed by a learned potential and then loosely by DFT, which in a few left the potential's cell as it was.", "A label such as Se1 counts that element's sites, in the structure's order.", "The formation energy is relative to bcc K, hcp Ho (taken without spin, though weak 5d moments would lower that metal by about 20 meV per atom in r²SCAN with 4f frozen), fcc Cu and trigonal Se.", "Our list of phases has no other structure of this formula, so none was compared.", "Ho is calculated as trivalent, with its 4f electrons held in the core, so their moment and levels are left out. Its PAW file is pslibrary's, regenerated with an added f projector that was set by agreement with VASP.", "Holding 4f in the core leaves false steps in formation energy from one lanthanide to the next. The energy above the hull mostly cancels these steps. A frozen 4f shell overstates the lanthanides' contraction. In our r²SCAN tests against measured cells, insulators' volumes were typically 2% too large with Pr or Nd and 1 to 2% too small with Dy to Tm, against 0.5% too large with Y, La or Lu.", "r²SCAN+rVV10 puts Cu's and Ag's filled d levels too high, so such a compound's gap is typically 0.6 to 1.1 eV too narrow, and can close."], "values": {"formation_energy_eV_per_atom": -1.766, "energy_above_hull_meV_per_atom": 0, "band_gap_eV": 1.06, "gap_is_direct": false, "least_direct_gap_eV": 1.22, "density_g_per_cm3": 6.27, "volume_Å3_per_atom": 24.76, "magnetic_order_without_4f_moments": "none", "dimensions_of_bonding": 3, "is_polar": false, "nearest_neighbours_Å": {"Cu–Se": 2.43, "Ho–Se": 2.8, "K–Se": 3.16}, "neighbours": {"K": "8 Se (2 at 3.16, 4 at 3.27 and 2 at 3.86 Å) and 3 Cu (2 at 3.74 and 1 at 3.76 Å) [1 more Se at 4.48 Å]", "Ho": "6 Se at 2.80 to 2.90 Å and 2 Cu at 3.33 Å [HoSe₆ octahedron, angles 84 to 94°]", "Cu": "4 Se (2 at 2.43 and 2 at 2.44 Å) and 4 Ho at 3.33 Å [CuSe₄ tetrahedron, angles 106 to 113°]", "Se1": "4 Ho at 2.90 Å and 2 K at 3.86 Å", "Se2": "2 Cu at 2.43 Å (113° apart), 2 Ho at 2.80 Å and 2 K at 3.16 Å", "Se3": "1 Cu at 2.44 Å, 3 Ho (2 at 2.81 and 1 at 2.85 Å) and 2 K at 3.27 Å"}, "lowest_mixture_of_other_formulas": [{"formula": "K2Ho4Cu4Se9", "space_group": "C2/m", "share_of_atoms": 0.594, "formation_energy_eV_per_atom": -1.508, "structure_is_by_analogy": true}, {"formula": "KHoSe2", "space_group": "R-3m", "share_of_atoms": 0.25, "formation_energy_eV_per_atom": -2.055, "structure_is_by_analogy": true}, {"formula": "Ho2Se3", "space_group": "Fddd", "share_of_atoms": 0.156, "formation_energy_eV_per_atom": -2.192, "structure_is_from": "the Materials Project"}], "energy_above_that_mixture_meV_per_atom": -15}, "measured": ["Measured at an unlisted temperature: a = 4.090 Å, b = 13.829 Å and c = 14.234 Å (Zeng et al., Journal of Alloys and Compounds 336, 148, 2002; COD 1532426). The relaxed volume is 1.6% smaller. In the measured cell, the relaxed fractional coordinates put every atom within 0.02 Å of its measured place.", "Measured: volume 25.16 Å³/atom (diffraction)."], "structure": {"cell": {"a": 4.06, "b": 13.796, "c": 14.148}, "sites": [["K", "4c", 0, 0.1125, 0.25], ["Ho", "8f", 0, 0.3655, 0.0647], ["Cu", "4c", 0, 0.8399, 0.25], ["Se", "4a", 0, 0, 0], ["Se", "4c", 0, 0.4369, 0.25], ["Se", "8f", 0, 0.2664, 0.6122]], "relaxed_in": "r²SCAN+rVV10", "before_relaxation": {"source": "a measured one from the Crystallography Open Database", "space_group": "Cmcm", "cell": {"a": 4.09, "b": 13.829, "c": 14.234}, "sites": [["K", "4c", 0, 0.1129, 0.25], ["Ho", "8f", 0, 0.3658, 0.0644], ["Cu", "4c", 0, 0.8397, 0.25], ["Se", "4a", 0, 0, 0], ["Se", "4c", 0, 0.4365, 0.25], ["Se", "8f", 0, 0.266, 0.6113]]}}, "notes_on_the_results": {"notes": ["Through its 6 Se, Ho shares edges with 5 Ho and 2 Cu, and corners with 3 Ho (Ho–Se–Ho 139 to 180°) and 1 Cu. Through its 4 Se, Cu shares edges with 4 Ho, and corners with 2 Ho and 2 Cu (Cu–Se–Cu 113°). That count leaves out K.", "The relaxed crystal is itself among the listed phases, one from the Materials Project, and the Materials Project or the COD lists a sample in its space group.", "No moments survive from a start with parallel spins.", "The band gap is indirect, from Γ to the zone-boundary point k = (0, 1, 0). The least direct gap lies at the zone-boundary point k = (0, 1, 0). Here k is in the reciprocal axes of the conventional cell."]}, "run_times": {"relaxation_and_ground_state": ["Our DFT code, r²SCAN+rVV10 single point, 2 runs (16 atoms): 26 s (96 k-points) and 42 s (24 k-points, spin-polarised) on 4 vCPUs (AMD EPYC).", "Our DFT code, r²SCAN+rVV10 relaxation (16 atoms, 24 k-points, 6 steps): 15 s on 16 vCPUs (AMD EPYC).", "Our DFT code, r²SCAN+rVV10 single point with band energies (16 atoms, 24 k-points, bands at 60 k-points): 15 s on 16 vCPUs (AMD EPYC).", "Our DFT code, r²SCAN+rVV10 single point with band energies (16 atoms, 24 k-points, bands at 10 k-points): 26 s on 4 vCPUs (AMD EPYC).", "Together these used 14 vCPU-minutes."]}}